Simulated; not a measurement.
{"formula": "Hf2Co3Ga", "space_group": "P6_3/mmc", "property": "relaxed structure and formation energy", "method": {"name": "r²SCAN", "program": "dft", "known_error": "On magnetic metals in our tests, it missed measured formation enthalpies by 0.08 eV per atom and volumes by 2% on average. Its competing phases and elements may have used any of our builds. Put on one zero, their energies agreed within 0.13 meV per atom in nine of ten, but about one magnetic run in fifty ended in another state."}, "notes": ["A learned potential took the relaxation's first steps, and DFT finished it. No distortion of lower symmetry was looked for, except any that an order of spins or orbitals brings, so the crystal may be unstable against one.", "The values with spin–orbit coupling rest on a further run, with no atom moved and the spins started along c. All the others leave it out.", "The hull is built from a list of measured and predicted phases of these elements, in the same method. Most of those were relaxed by a learned potential and then loosely by DFT, which in a few left the potential's cell as it was.", "In our tests the cohesive energies of 22 transition metals missed by 0.4 eV per atom on average, and a compound carries its elements' errors in proportion.", "The states at the Fermi level are averaged over about 0.1 eV.", "The formation energy is relative to hcp Hf, ferromagnetic fcc Co (lower in r²SCAN than its usual form) and α-Ga.", "r²SCAN puts the magnetic metals Cr, Fe and Co too low in energy beside many of their compounds, so one that has been made can seem unstable, most of all where that element is among its competing phases. In our tests, the formation energies of CoSb, Co₂P, Zr₂Co, HfCo₂, FeGe, FeSi and Cr₃Si lay about 0.1 to 0.2 eV per atom above measured ones, but those of Pt's alloys with Cr or Fe (CrPt₃, FePt, FePt₃ and Fe₃Pt) lay about as far below.", "r²SCAN can give a metal moments that are too large, or that the real one lacks, and can choose the wrong order."], "values": {"formation_energy_eV_per_atom": -0.368, "energy_above_hull_meV_per_atom": 74, "cohesive_energy_eV_per_atom": 5.32, "band_gap_eV": 0.0, "states_at_fermi_level_per_eV_per_atom": 0.41, "unenhanced_sommerfeld_coefficient_mJ_per_K2_per_mol_of_atoms": 0.97, "density_g_per_cm3": 11.7, "volume_Å3_per_atom": 14.28, "magnetic_order": "antiferromagnetic", "kind_of_order_is_decided_in_this_method": true, "net_moment_μB_per_formula_unit": 0.0, "formation_energy_with_spin_orbit_eV_per_atom": -0.371, "band_gap_with_spin_orbit_eV": 0.0, "states_at_fermi_level_with_spin_orbit_per_eV_per_atom": 0.42, "dimensions_of_bonding": 3, "is_polar": false, "nearest_neighbours_Å": {"Co–Co": 2.36, "Co–Ga": 2.52, "Hf–Co": 2.87}, "neighbours": {"Hf": "9 Co (6 at 2.87 and 3 at 2.94 Å), 3 Ga at 2.90 Å and 4 Hf (1 at 2.93 and 3 at 3.07 Å)", "Co": "4 Co (2 at 2.36 and 2 at 2.57 Å), 2 Ga at 2.52 Å and 6 Hf (4 at 2.87 and 2 at 2.94 Å) [icosahedron]", "Ga": "6 Co at 2.52 Å and 6 Hf at 2.90 Å [icosahedron]"}, "lowest_mixture_of_other_formulas": [{"formula": "Co2HfGa", "space_group": "Fm-3m", "share_of_atoms": 0.667, "formation_energy_eV_per_atom": -0.457, "structure_is_from": "the Materials Project"}, {"formula": "HfCo", "space_group": "Pm-3m", "share_of_atoms": 0.333, "formation_energy_eV_per_atom": -0.412, "structure_is_from": "the Materials Project"}], "energy_above_that_mixture_meV_per_atom": 74}, "structure": {"cell": {"a": 4.928, "c": 8.146}, "sites": [["Hf", "4f", "1/3", "2/3", 0.0703], ["Co", "6h", 0.8262, 0.6524, 0.25], ["Ga", "2a", 0, 0, 0]], "relaxed_in": "r²SCAN", "before_relaxation": {"source": "a calculated one from the Alexandria database", "space_group": "P6_3/mmc", "cell": {"a": 5.045, "c": 7.699}, "sites": [["Hf", "4f", "1/3", "2/3", 0.0609], ["Co", "6h", 0.8278, 0.6556, 0.25], ["Ga", "2a", 0, 0, 0]]}}, "notes_on_the_results": {"notes": ["Another structure of this formula, one from Alexandria in space group P6_3/mmc too, with much the same sites but 3% smaller in volume, lies 31 meV per atom above the crystal."]}, "run_times": {"relaxation_and_ground_state": ["The learned potential PET-OMat, first guess at the structure, which DFT may not use (12 atoms): 8 s on 4 vCPUs (AMD EPYC).", "r²SCAN single point, 8 runs (12 atoms): from 13 s (320 k-points, light settings) to 38 s (320 k-points, spin-polarised, light settings) on 4 vCPUs (AMD EPYC), summing to 3.4 min.", "r²SCAN single point, 20 runs (spin-polarised): from 13 s (12 atoms, 320 k-points, light settings) to 94 s (24 atoms, 160 k-points, light settings) on 16 vCPUs, summing to 14 min.", "r²SCAN relaxation, 7 runs: from 9 s (12 atoms, 320 k-points, 5 steps) to 2.5 min (24 atoms, 120 k-points, spin-polarised, 15 steps) on 16 vCPUs (AMD EPYC), summing to 5.9 min.", "r²SCAN relaxation (12 atoms, 320 k-points, spin-polarised, 2 steps): 70 s on 16 vCPUs (AMD EPYC).", "r²SCAN single point with band energies (12 atoms, 600 k-points, bands at 125 k-points, spin-polarised): 44 s on 16 vCPUs (AMD EPYC).", "r²SCAN single point with density of states (12 atoms, 144 k-points, 1,152-point k-mesh for the density of states, spin-polarised): 23 s on 16 vCPUs (AMD EPYC).", "r²SCAN+SOC single point with density of states (12 atoms, 144 k-points, 1,152-point k-mesh for the density of states): 70 s on 16 vCPUs (AMD EPYC).", "Together these used 6.5 vCPU-hours."]}}